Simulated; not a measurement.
{"formula": "InAlTe2", "space_group": "I4/mcm", "property": "dielectric response", "method": {"name": "r²SCAN perturbation theory for the field, and r²SCAN+rVV10 finite displacements for the vibrations, at 0 K", "program": "dft", "known_error": "In our tests against measurements, in r²SCAN, electronic permittivities were typically 5% off (81 crystals)."}, "caution": "Some of these results are doubtful; see the notes after them.", "values": {"static_permittivity": null, "electronic_permittivity": null, "ionic_permittivity": null, "refractive_index": null, "principal_refractive_indices": null, "birefringence": null, "reflectance_below_the_gap": null, "electronic_polarisability_Å3_per_formula_unit": null, "static_permittivity_tensor": null, "electronic_permittivity_tensor": null, "born_charges_e": null, "infrared_active_frequencies_cm-1": null, "permittivity_that_each_adds": null, "other_optical_frequencies_cm-1": null, "highest_polar_longitudinal_frequency_cm-1": null}, "structure": {"cell": {"a": 8.495, "c": 6.717}, "sites": [["In", "4a", 0, 0, 0.25], ["Al", "4b", 0, 0.5, 0.25], ["Te", "8h", 0.1695, 0.6695, 0]], "relaxed_in": "r²SCAN+rVV10", "starting_structure": "a calculated one, made by putting other elements into a structure from the Materials Project or the Crystallography Open Database and relaxing it with the learned potential PET-OMat"}, "ground_state": {"method": "r²SCAN+rVV10", "program": "dft", "energy_above_hull_meV_per_atom": 0, "magnetic_order": "none"}, "notes_on_the_results": {"notes": ["The numbers that follow are only as calculated, and are too unsure to count as results. In r²SCAN+rVV10 the gap is only 0.05 eV, under our limit of 0.1 eV, below which the response to a field may not be converged.", "Electronic permittivity ε∞, with the ions held: 11.50 in the plane of a and b and 12.33 along c, with a mean of 11.78. Well below the gap and above the vibrations, the mean gives a refractive index of 3.432, and the birefringence is 0.120, with the higher index for a field along c. The least direct gap is only 0.10 eV in r²SCAN+rVV10, whose gaps are usually too narrow, so the electronic permittivity and the figures that grow with it may be too large. In our tests r²SCAN's ε∞ was 7% above measurement in GaAs, but 29% in Cu₂O, whose band edge has d states.", "Born charges in e, as means over directions: In +3.00, Al +2.44 (principal values +1.92, +1.92 and +3.48), Te −2.72 (principal values −3.11, −2.58 and −2.47).", "The static permittivity is too unsure to count as a result. A vibration at Γ is imaginary, at 33i cm⁻¹, so in r²SCAN+rVV10 the crystal would distort, unless zero-point motion or heat holds it. The ions' response holds only at a minimum. Moving the atoms along the vibration at 33i cm⁻¹ would lower the space group to I4cm. From the electrons and the real vibrations alone, the static permittivity would be 39.1 in the plane of a and b and 15.3 along c, with a mean of 31.2. That leaves out a polar vibration that came out imaginary or at zero, so a real crystal's value may be far higher for a field along that vibration's dipole.", "Optical vibrations at Γ, without the longitudinal shift, in cm⁻¹: 33i*, 22i, 18i (×2), 41* (×2), 80, 80 (×2), 83, 83* (×2), 113, 120, 145, 258 (×2), 280*, 302* (×2), 343. Those marked * are infrared-active. The lowest optical vibration's kinetic energy is 71% In and 26% Te, and the highest one's 91% Al. With the field that a long polar wave brings, the polar vibrations reach 313 cm⁻¹ at most, so the highest frequency is still the 343 of one that isn't polar.", "Spin–orbit coupling closes the gap in r²SCAN+rVV10, so these values, which leave it out, may be far off.", "The remaining notes are on the crystal's structure and ground state.", "In r²SCAN+rVV10, a gap as narrow as this crystal's is often half the real one, or less."]}, "run_times": {"this_property": ["r²SCAN+rVV10 finite-difference Γ-point phonons with their ground state (8 atoms, 192 k-points): 3.4 min on 4 vCPUs (Intel Xeon 6975P-C).", "r²SCAN+rVV10 finite-difference Γ-point phonons with their ground state (8 atoms, 9×9×9 k-mesh): 2.2 min on 16 vCPUs (AMD EPYC).", "r²SCAN DFPT permittivity and Born charges with their ground state (8 atoms, 192 k-points, further k-points of its own for the field's response): 89 s on 4 vCPUs (AMD EPYC).", "Together these used 55 vCPU-minutes."]}}